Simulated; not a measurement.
{"formula": "Ti3W", "space_group": "Fm-3m", "property": "dilute substitutional solute", "of": {"solute": "Cu"}, "method": {"name": "r²SCAN supercell, relaxed in a fixed cell and corrected for its strain", "program": "dft", "known_error": "In pure non-magnetic metals, plain r²SCAN missed 22 measured heats of solution by 0.13 eV on average and up to 0.5, 32 changes of volume by 0.6 Å³ and up to 3.8, with transition metals' the worst, and 18 bindings with a vacancy by 0.07 eV and up to 0.2, and all three heats at saturation were 0.3 to 0.7 eV too high; no compound was checked; no magnet was checked in this functional."}, "notes": ["One atom of Cu took the place of one of W or Ti in a ferromagnetic supercell of 64 atoms that repeats every 11.1 Å, and the atoms were relaxed in the fixed cell. Each of three unlike sites was calculated.", "No site between the atoms was calculated. Each relaxation kept its starting symmetry, so a lower form with less would have been missed. Zero-point motion and the entropy of vibrations are left out.", "An element's sites are numbered in the order in which the structure lists them.", "The values leave out spin–orbit coupling.", "The remaining notes are on the crystal's structure and ground state.", "r²SCAN can give a metal moments that are too large, or that the real one lacks, and can choose the wrong order."], "structure": {"cell": {"a": 6.418}, "sites": [["Ti", "4a", 0, 0, 0], ["Ti", "8c", 0.25, 0.25, 0.25], ["W", "4b", 0.5, 0.5, 0.5]], "relaxed_in": "r²SCAN", "starting_structure": "an ordered model of a disordered alloy, made by putting other elements into a structure from the Materials Project or the Crystallography Open Database and relaxing it with the learned potential PET-OMat"}, "values": {"heat_of_solution_from_its_element_eV": null, "heat_of_solution_at_saturation_eV": null, "change_of_volume_Å3_per_solute_atom": null}, "ground_state": {"method": "r²SCAN", "program": "dft", "energy_above_hull_meV_per_atom": 81, "magnetic_order": "ferromagnetic"}, "notes_on_the_results": {"notes": ["With the Cu on Ti2, a check fails. It changes the moments of atoms over 5.3 Å away by up to 0.3 μB, so the supercell has left the crystal's magnetic state. So the numbers below are only as calculated, and none counts as a value.", "Its heat of solution on W is −0.49 eV, counted from fcc Cu (space group Fm-3m), so dissolving it gives off heat. That is for the growth of the host that favours the solute most, with a chemical potential, counted from the element at 0 K, of −0.11 eV for W, in equilibrium with elemental Ti. It would be −0.28 eV on Ti1 and 0.48 eV on Ti2, in the growth that favours each. At saturation the heat on W is −0.14 eV, with chemical potentials, counted from the elements at 0 K, of −0.35 eV for Cu and −0.11 eV for W, in equilibrium with elemental Ti and solid Ti₂Cu from the Materials Project. With little or no cost even then, it may dissolve far beyond the dilute limit, or form a compound that isn't listed. The host lies 81 meV per atom above its competing phases, which set the chemical potentials. Its own atoms' are on average that much higher, and one element's may be several times that, which would shift the heats.", "Relaxing moves the nearest atoms: 14 Ti by 0.02 Å outwards on average. By the cell's stress and the host's bulk modulus, each atom of Cu would shrink the crystal by 0.7 Å³, or 5% of a mean atom's volume. The Cu has next to no moment. It changes the crystal's net moment by +0.10 μB.", "The remaining notes are on the crystal's structure and ground state.", "Another structure of this formula, one from Alexandria in space group P2_1/m, lies 12 meV per atom below the crystal."]}, "run_times": {"this_property": ["Choice of a supercell: 2 s on 16 vCPUs (AMD EPYC).", "r²SCAN single point, 3 runs (4 atoms, 3,456 k-points, spin-polarised): 10 to 15 s each on 4 vCPUs (AMD EPYC), summing to 37 s.", "r²SCAN single point, 9 runs (64 atoms, spin-polarised): from 41 s (3×3×3 k-mesh) to 8.1 min (6×6×6 k-mesh) on 16 vCPUs (AMD EPYC), summing to 20 min.", "r²SCAN relaxation in a fixed cell, 6 runs (64 atoms, 3×3×3 k-mesh, spin-polarised): from 49 s (3 steps) to 3.6 min (7 steps) on 16 vCPUs (AMD EPYC), summing to 9.7 min.", "Together these used 7.9 vCPU-hours.", "Its runs, timed or not, include those on the perfect crystal, but not any shared ones behind its elements' energies and its competing phases."]}}